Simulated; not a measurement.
{"formula": "KLiPO3F·H2O", "space_group": "P2_1/c", "property": "relaxed structure and formation energy", "method": {"name": "r²SCAN", "program": "dft", "known_error": "On oxides and halides in our tests, it missed measured formation enthalpies by 0.07 eV per atom and volumes by 1% on average. Its competing phases and elements may have used any of our builds. Put on one zero, their energies agreed within 0.13 meV per atom in nine of ten, but about one magnetic run in fifty ended in another state."}, "notes": ["A learned potential took the relaxation's first steps, and DFT finished it. No distortion of lower symmetry was looked for, except any that an order of spins or orbitals brings, so the crystal may be unstable against one.", "The hull is built from a list of measured and predicted phases of these elements, in the same method. Most of those were relaxed by a learned potential and then loosely by DFT, which in a few left the potential's cell as it was.", "The formation energy leaves out zero-point energy, which matters with so much hydrogen.", "A label such as H1 counts that element's sites, in the structure's order.", "Our list of phases has no other structure of this formula, so none was compared.", "The gap in r²SCAN is typically 20 to 30% too narrow, by our tests."], "values": {"formation_energy_eV_per_atom": -2.169, "energy_above_hull_meV_per_atom": 36, "cohesive_energy_eV_per_atom": 4.44, "band_gap_eV": 5.83, "gap_is_direct": true, "least_direct_gap_eV": 5.83, "density_g_per_cm3": 2.29, "volume_Å3_per_atom": 11.74, "magnetic_order": "none", "dimensions_of_bonding": 3, "is_polar": false, "nearest_neighbours_Å": {"H–O": 0.98, "P–O": 1.51, "P–F": 1.6, "Li–O": 1.91, "K–F": 2.72}, "neighbours": {"K": "2 F at 2.72 and 3.43 Å, 7 O at 2.73 to 3.18 Å and 3 Li (1 at 3.33, 1 at 3.35 and 1 at 3.43 Å) [2 more O at 3.68 to 3.76 Å]", "Li": "4 O at 1.91 to 1.96 Å [LiO₄ tetrahedron, angles 101 to 118°]", "H1 and H2": "1 O at 0.98 Å, facing 1 O at 1.78 to 1.80 Å (O–H···O 169 to 176°)", "P": "3 O (1 at 1.51 and 2 at 1.52 Å) and 1 F at 1.60 Å", "O1 and O2": "1 P at 1.51 to 1.52 Å, 1 Li at 1.91 to 1.96 Å and 2 K at 2.73 to 2.90 Å", "O3": "2 H at 0.98 Å (105° apart), 1 Li at 1.95 Å and 2 K at 3.06 and 3.18 Å", "O4": "1 P at 1.52 Å, 1 Li at 1.92 Å and 1 K at 2.85 Å", "F": "1 P at 1.60 Å and 2 K at 2.72 and 3.43 Å"}, "shortest_distances_of_other_pairs_Å": {"K–P": 3.4}, "lowest_mixture_of_other_formulas": [{"formula": "KH2PO4", "space_group": "Fdd2", "share_of_atoms": 0.8, "formation_energy_eV_per_atom": -1.964, "structure_is_from": "the Materials Project"}, {"formula": "LiF", "space_group": "Fm-3m", "share_of_atoms": 0.2, "formation_energy_eV_per_atom": -3.171, "structure_is_from": "the Materials Project"}], "energy_above_that_mixture_meV_per_atom": 36}, "structure": {"cell": {"a": 5.392, "b": 7.406, "c": 12.427, "beta": 108.9}, "sites": [["K", "4e", 0.1637, 0.2232, 0.3436], ["Li", "4e", 0.3193, 0.0406, 0.6371], ["H", "4e", 0.3607, 0.5945, 0.6586], ["H", "4e", 0.456, 0.1038, 0.1581], ["P", "4e", 0.2418, 0.727, 0.9492], ["O", "4e", 0.019, 0.6245, 0.8671], ["O", "4e", 0.2694, 0.704, 0.0739], ["O", "4e", 0.4452, 0.005, 0.209], ["O", "4e", 0.5008, 0.7118, 0.9265], ["F", "4e", 0.1633, 0.5647, 0.4241]], "relaxed_in": "r²SCAN", "before_relaxation": {"source": "a calculated one from the Materials Project", "space_group": "P2_1/c", "cell": {"a": 5.49, "b": 7.599, "c": 12.57, "beta": 108.06}, "sites": [["K", "4e", 0.1764, 0.2254, 0.3465], ["Li", "4e", 0.3186, 0.0414, 0.6364], ["H", "4e", 0.3469, 0.583, 0.6618], ["H", "4e", 0.4595, 0.1078, 0.1584], ["P", "4e", 0.2378, 0.7261, 0.9472], ["O", "4e", 0.0238, 0.6239, 0.8642], ["O", "4e", 0.2608, 0.7008, 0.0708], ["O", "4e", 0.4385, 0.0137, 0.2102], ["O", "4e", 0.4961, 0.7179, 0.9246], ["F", "4e", 0.1547, 0.5687, 0.423]]}}, "notes_on_the_results": {"notes": ["Through its 4 O, Li shares corners with 3 P. Through its 3 O and 1 F, P shares corners with 3 Li. That count leaves out K.", "The formation energy is relative to bcc K, bcc Li, H₂ molecules, black P (measured enthalpies usually start from red P or else from white P, which lies higher), O₂ molecules and F₂ molecules.", "The relaxed crystal is itself among the listed phases, one from the Materials Project, and the Materials Project or the COD lists a sample in its space group.", "No moments survive from a start with parallel spins.", "The band gap is direct, at Γ. The valence bands are as high at a point near k = (0, 0.3, 0), to within 0.01 eV. Here k is in the reciprocal axes of the conventional cell."]}, "run_times": {"relaxation_and_ground_state": ["The learned potential PET-MAD, first guess at the structure, which DFT may not use (40 atoms): 17 s on 4 vCPUs (AMD EPYC).", "r²SCAN single point, 2 runs (40 atoms): 12 s (24 k-points, spin-polarised) and 18 s (105 k-points) on 16 vCPUs (AMD EPYC).", "r²SCAN relaxation (40 atoms, 24 k-points, 6 steps): 14 s on 16 vCPUs (AMD EPYC).", "r²SCAN single point with band energies, 2 runs (40 atoms, 24 k-points): 11 s (bands at 20 k-points) and 28 s (bands at 75 k-points) on 16 vCPUs (AMD EPYC).", "Together these used 23 vCPU-minutes."]}}